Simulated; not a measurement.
{"formula": "Ca3InO", "space_group": "P6_3/mmc", "property": "magnetic ground state among collinear orders", "method": {"name": "r²SCAN", "program": "dft", "known_error": "On metals with no moment on V to Ni or in an f shell in our tests, it told rightly whether a magnet has a net moment or is an antiferromagnet in 4 of 7, gave moments to 7 of 18 that have no magnetic order, and made weak magnets' moments several times too large. Its competing phases and elements may have used one too. Put on one zero, their energies agreed within 0.13 meV per atom in nine of ten, but about one magnetic run in fifty ended in another state."}, "notes": ["The moments are spins alone, and a site's is that within a sphere whose radius is about 0.4 of its atom's shortest bond.", "r²SCAN can give a metal moments that are too large, or that the real one lacks, and can choose the wrong order."], "caution": "Some of these results are doubtful; see the notes after them.", "values": {"magnetic_order": "ferromagnetic", "kind_of_order_is_decided_in_this_method": true, "net_moment_μB_per_formula_unit": 0.8, "magnetisation_T": 0.078, "site_moments_μB": {"Ca": 0.03, "In": 0.24}, "spin_polarisation_at_fermi_level_percent": -27, "list_of_orders": [{"order": "parallel spins", "energy_meV_per_magnetic_atom": 0}, {"order": "spins opposed in 1/3 of the In–In pairs at 4.93 Å", "energy_meV_per_magnetic_atom": 14.8}, {"order": "no moments", "energy_meV_per_magnetic_atom": 30}]}, "structure": {"cell": {"a": 6.906, "c": 5.792}, "sites": [["Ca", "6h", 0.8422, 0.6844, 0.25], ["In", "2c", "1/3", "2/3", 0.25], ["O", "2a", 0, 0, 0]], "relaxed_in": "r²SCAN", "starting_structure": "a calculated one from the Alexandria database"}, "ground_state": {"method": "r²SCAN", "program": "dft", "energy_above_hull_meV_per_atom": 22}, "notes_on_the_results": {"notes": ["By their coarse meshes of k-points, the list's energies can be several meV off.", "The polarisation is averaged over about 0.1 eV, and is negative since it favours the minority spin.", "The crystal lies 22 meV per atom above another structure of this formula, one from Alexandria in space group Pm-3m.", "This is the lowest state found from seven collinear starts. The list's distances and energies, per In, are from rougher runs with fewer k-points, on the structure relaxed from parallel spins. With the two compared states relaxed and with the full k-points, the best other state lies 14.8 meV per In higher."]}}